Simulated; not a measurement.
{"formula": "Ca3Ta2O8", "space_group": "I4_1/a", "property": "lattice thermal conductivity", "of": {"temperature_K": 300}, "method": {"name": "the phonons' Boltzmann equation with three-phonon, four-phonon and isotope scattering, and wave-like tunnelling between branches, on forces from r²SCAN", "program": "The DFT code, phono3py 4.13 and FourPhonon 1.3, with our own scripts for the force constants", "known_error": "In our test of r²SCAN near 300 K on 44 crystals that are bonded in three dimensions, it lay typically 13% above single crystals' measured values and 50% above polycrystals', and one in ten was off by a factor of 2."}, "notes": ["The crystal is taken as perfectly ordered, and any mixing of its elements on one kind of site, as in a solid solution, would usually lower the conductivity, and greatly if their masses differ widely.", "The conductivity is a mean over directions, for the perfect lattice as it is at 0 K, whether or not that survives to this temperature.", "The force constants were fitted to the forces in 36 randomly displaced supercells, with Born charges found by perturbation theory with r²SCAN.", "The strongest bonds set the cubic forces' share, which says little of a loosely held atom.", "The carriers' medians are weighted by the heat that each mode carries, and that of the free path needn't be the product of the other two. These medians follow whichever modes still carry the heat, so more scattering can raise them.", "Branches are counted from the lowest at each wavevector.", "The phonons' mesh has 90 wavevectors, and a listed mode's share of the heat is that of all its equivalent wavevectors together. The modes nearest Γ also stand for the longer waves that the mesh misses, so their shares, and those of the lowest frequencies, depend on the mesh.", "Tunnelling between branches is in the conductivity, and is left out of the shares of the heat and of the medians.", "An element's sites are numbered in the order in which the structure lists them.", "Wavevectors q are in the reciprocal axes of the conventional cell.", "The values leave out spin–orbit coupling.", "The remaining notes are on the crystal's structure and ground state.", "In a wide-gap oxide of Ti, V, Nb, Ta, Mo or W, the gap in r²SCAN is typically 0 to 15% below the measured edge of absorption, by our tests."], "caution": "The crystal's structure or ground state is in some doubt; see the notes after the results.", "structure": {"origin_choice": 2, "cell": {"a": 11.668, "c": 10.036}, "sites": [["Ca", "4a", 0, 0.25, 0.125], ["Ca", "4b", 0, 0.25, 0.625], ["Ca", "16f", 0.128, 0.0488, 0.4001], ["Ta", "16f", 0.0806, 0.0565, 0.8742], ["O", "16f", 0.0397, 0.4019, 0.0099], ["O", "16f", 0.0393, 0.4375, 0.7452], ["O", "16f", 0.0546, 0.3869, 0.4437], ["O", "16f", 0.187, 0.4616, 0.2295]], "relaxed_in": "r²SCAN", "starting_structure": "a calculated one from the Materials Project"}, "values": {"conductivity_W_per_m_K": 2.0, "conductivity_by_axis_W_per_m_K": {"a": 1.9, "b": 1.9, "c": 2.1}, "isotopically_pure_conductivity_W_per_m_K": 2.0, "conductivity_in_100_nm_grains_W_per_m_K": 1.7, "conductivity_by_axis_within_one_100_nm_grain_W_per_m_K": {"a": 1.7, "b": 1.7, "c": 1.8}, "frequency_below_which_heat_is_carried_in_100_nm_grains_cm-1": {"50%": 53, "90%": 271}, "percent_of_heat_by_the_lowest_three_branches_in_100_nm_grains": 67, "lattice_thermal_diffusivity_mm2_per_s": 0.82, "isochoric_heat_capacity_MJ_per_m3_K": 2.45, "heat_carriers": {"median_free_path_nm": 18, "median_speed_km_per_s": 3.0, "median_lifetime_ps": 5.6, "percent_of_heat_capacity_that_carries_half_the_heat": 0.4}, "frequency_below_which_heat_is_carried_cm-1": {"50%": 46, "90%": 222}, "percent_of_heat_by_frequency_cm-1": {"0 to 50": 53, "50 to 100": 31, "100 to 150": 3, "150 to 200": 2, "200 to 250": 2, "250 to 300": 2, "300 to 350": 1, "350 to 400": 2, "over 400": 4}, "percent_of_heat_by_branch": {"1": 29, "2": 24, "3": 21, "4": 3, "5": 1, "6": 2, "7 to 156": 20}, "modes_that_carry_the_most_heat": [{"branch": 1, "at": "q = (1/3, 0, 0)", "equivalent_wavevectors": 4, "frequency_cm-1": 31, "speed_km_per_s": 3.1, "lifetime_ps": 22, "percent_of_heat": 9.7}, {"branch": 3, "at": "q = (0, 0, 1/5)", "equivalent_wavevectors": 2, "frequency_cm-1": 38, "speed_km_per_s": 5.6, "lifetime_ps": 19, "percent_of_heat": 7.8}, {"branch": 2, "at": "q = (1/3, 0, 1/5)", "equivalent_wavevectors": 8, "frequency_cm-1": 38, "speed_km_per_s": 3.0, "lifetime_ps": 11, "percent_of_heat": 6.8}, {"branch": 1, "at": "q = (1/3, 0, 1/5)", "equivalent_wavevectors": 8, "frequency_cm-1": 35, "speed_km_per_s": 2.8, "lifetime_ps": 12, "percent_of_heat": 6.7}, {"branch": 3, "at": "q = (1/3, 0, 0)", "equivalent_wavevectors": 4, "frequency_cm-1": 53, "speed_km_per_s": 5.1, "lifetime_ps": 5.5, "percent_of_heat": 6.4}, {"branch": 3, "at": "q = (1/3, 0, 1/5)", "equivalent_wavevectors": 8, "frequency_cm-1": 65, "speed_km_per_s": 4.5, "lifetime_ps": 3.5, "percent_of_heat": 4.9}, {"branch": 2, "at": "q = (1/3, 0, 0)", "equivalent_wavevectors": 4, "frequency_cm-1": 32, "speed_km_per_s": 3.2, "lifetime_ps": 8.6, "percent_of_heat": 3.9}, {"branch": 2, "at": "q = (1/3, 1/3, 1/5)", "equivalent_wavevectors": 8, "frequency_cm-1": 46, "speed_km_per_s": 2.8, "lifetime_ps": 6.4, "percent_of_heat": 3.1}], "heat_capacity_weighted_anharmonic_linewidth_percent_of_frequency": 3.5, "cubic_forces_at_classical_thermal_displacements_percent_of_harmonic": 15, "four_phonon_percent_of_heat_carrying_phonons_scattering": 6, "tunnelling_percent_of_conductivity": 36}, "ground_state": {"method": "r²SCAN", "program": "dft", "energy_above_hull_meV_per_atom": 25, "magnetic_order": "none"}, "notes_on_the_results": {"notes": ["The conductivity would be 4% higher without four-phonon scattering, and unchanged in the relaxation-time approximation.", "Our own correction for the longest sound waves, which phono3py's mesh samples poorly, gives 14% of the conductivity.", "The grains' walls are taken to scatter every phonon. The conductivity in grains includes 0.72 W/(m K) of tunnelling, which was calculated again with the walls' scattering added to the modes' widths. The values by axis within one grain include tunnelling.", "Tunnelling isn't calculated again for the mean values without four-phonon scattering and with one isotope of each element, but is held at 0.72 W/(m K).", "By the fitted force constants, the lowest optical mode at Γ is 76 cm⁻¹, with 56% of its kinetic energy on Ta, 25% on O and 19% on Ca (17% on Ca1); and the lowest mode of the waves that double the cell, at q = (1/2, 0, 1/2), is 55 cm⁻¹, with 62% of its kinetic energy on Ta, 22% on Ca (11% on Ca3 and 10% on Ca1) and 16% on O. A mode can be low because its atoms are heavy, so these shares needn't show which atom is held most loosely.", "A separate calculation of its harmonic spectrum, by frozen waves, found no imaginary mode at its own wavevectors.", "The remaining notes are on the crystal's structure and ground state.", "Learned potentials relaxed some other structures of this formula and put them higher, and DFT didn't calculate them, so one may still be lower."]}, "run_times": {"this_property": ["Drawing of randomly displaced supercells: 5 s on 4 vCPUs (Intel Xeon).", "r²SCAN single point, 40 runs: from 15 s (208 atoms, 1 k-point) to 92 s (260 atoms, 4 k-points) on 16 vCPUs, summing to 26 min.", "r²SCAN DFPT permittivity and Born charges with their ground state (52 atoms, 3×3×3 k-mesh, further k-points of its own for the field's response): 36 s on 16 vCPUs (AMD EPYC).", "phono3py and FourPhonon, phonon Boltzmann transport with three-phonon scattering and randomly sampled four-phonon processes, after a fit of force constants to given forces (52 atoms, 90 three-phonon q-points): 13 min on 16 vCPUs (AMD EPYC).", "Together these used 10 vCPU-hours."]}}